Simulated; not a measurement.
{"formula": "Sr2O(CN2)", "space_group": "R-3m", "property": "Seebeck coefficient against doping and temperature", "of": {"carriers": "holes"}, "method": {"name": "Boltzmann equation at a constant relaxation time, on r²SCAN's bands with spin–orbit coupling", "program": "The DFT code and BoltzTraP2 26.3.1", "known_error": "In our only tests with gaps over 1 eV in r²SCAN, on three oxides and TiCoSb, whose gaps reach 2.2 eV, it fell short of all 14 measured coefficients, typically by a third. Our checks add no k-points between the lines that a note describes, so a value can occasionally be off by several times what they show, above all where many bands cross near an edge, as in a supercell."}, "notes": ["Each mass is that of one parabolic band with as many holes and the same conductivity or Seebeck coefficient.", "The values without an axis are for grains of all orientations side by side.", "While one sign of carrier conducts, the coefficient depends on how the relaxation time changes with energy, and not on its length. The second set of values has scattering in proportion to the density of states, which in doped crystals missed measurements by more, nearly always falling short, and sometimes had the wrong sign.", "Doping only moves the Fermi level in the static crystal's bands, which is crude at 10²¹ per cm³. Phonon drag and polarons are left out, and whether the crystal can be so doped or so heated isn't calculated.", "The remaining notes are on the crystal's structure and ground state.", "The gap in r²SCAN is typically 20 to 30% too narrow, by our tests."], "caution": "Some of these results are doubtful; see the notes after them.", "structure": {"cell": {"a": 3.806, "c": 24.217}, "sites": [["Sr", "6c", 0, 0, 0.2268], ["C", "3a", 0, 0, 0], ["O", "3b", 0, 0, 0.5], ["N", "6c", 0, 0, 0.0507]], "relaxed_in": "r²SCAN", "starting_structure": "a calculated one, made by putting other elements into a structure from the Materials Project or the Crystallography Open Database and relaxing it with the learned potential PET-OMat"}, "values": {"net_doping_per_cm3": [1e+18, 1e+19, 1e+20, 1e+21], "seebeck_coefficient_microvolt_per_K": {"300 K": [634, 437, 250, 115], "600 K": [762, 563, 368, 189], "900 K": [821, 622, 425, 233]}, "seebeck_coefficient_with_scattering_by_density_of_states_microvolt_per_K": {"300 K": [532, 336, 160, 28], "600 K": [657, 459, 265, 93], "900 K": [731, 533, 336, 150]}, "seebeck_coefficient_by_axis_microvolt_per_K": {"a": {"300 K": [640, 443, 256, 122], "600 K": [771, 573, 377, 198], "900 K": [827, 629, 431, 239]}, "c": {"300 K": [626, 429, 242, 105], "600 K": [748, 550, 354, 175], "900 K": [810, 612, 415, 224]}}, "conductivity_over_relaxation_time_1e18_per_ohm_m_s": {"300 K": [0.017, 0.17, 1.7, 15], "600 K": [0.013, 0.13, 1.2, 11], "900 K": [0.009, 0.09, 0.89, 8.2]}, "conductivity_over_relaxation_time_by_axis_1e18_per_ohm_m_s": {"a": {"300 K": [0.014, 0.14, 1.4, 13], "600 K": [0.011, 0.11, 1.1, 10], "900 K": [0.0084, 0.083, 0.83, 7.7]}, "c": {"300 K": [0.023, 0.23, 2.2, 18], "600 K": [0.016, 0.15, 1.5, 13], "900 K": [0.01, 0.1, 1.0, 9.2]}}, "fermi_level_below_the_valence_band_top_eV": {"300 K": [-0.11, -0.05, 0.01, 0.11], "600 K": [-0.31, -0.19, -0.07, 0.07], "900 K": [-0.55, -0.37, -0.19, 0.0]}, "conductivity_mass_in_electron_masses": {"300 K": [1.6, 1.6, 1.7, 1.9], "600 K": [2.2, 2.2, 2.3, 2.6], "900 K": [3.1, 3.1, 3.1, 3.4]}, "seebeck_mass_in_electron_masses": {"300 K": [3.0, 3.0, 3.2, 4.3], "600 K": [4.0, 4.0, 4.0, 4.4], "900 K": [4.2, 4.2, 4.2, 4.2]}, "highest_power_factor_over_relaxation_time_1e10_W_per_m_K2_s": {"300 K": 19, "600 K": 39, "900 K": 45}, "doping_at_that_power_factor_per_cm3": {"300 K": 1e+21, "600 K": 1e+21, "900 K": 1e+21}, "seebeck_coefficient_at_that_power_factor_microvolt_per_K": {"300 K": 115, "600 K": 189, "900 K": 233}, "gap_of_these_bands_eV": 4.05}, "ground_state": {"method": "r²SCAN", "program": "dft", "energy_above_hull_meV_per_atom": 27, "magnetic_order": "none"}, "notes_on_the_results": {"notes": ["The bands have a gap of 4.05 eV, against a gap of 4.06 eV without spin–orbit coupling.", "Within 0.3 eV of their top, the valence bands have maxima at the zone-boundary point k = (0, 0, 1.5) (one valley), at the zone-boundary point k = (0, 0, 1.5) (one valley, 0.03 eV lower) and at a point near k = (0, 0.18, 0.21) (6 valleys, 0.26 eV lower). Here k is in the reciprocal axes of the conventional cell. Valleys with a barrier of under 15 meV between them count as one. Where two bands cross, the interpolation can make the crossing look like a valley.", "The sums count the calculated bands' states within 1.2 eV of the band edges, with BoltzTraP2's limit on the Fermi function's argument (fd._FD_XMAX) set to 60. For the second set, our script finds the mean squared velocity at each energy in bins of 0.005 meV, on up to eight randomly shifted k-meshes.", "BoltzTraP2 interpolated the bands from 593 k-points that symmetry leaves distinct, and misses further points near the edges by about 1 meV. The crystal's lattice planes lie up to 8.1 Å apart, so each k-point near a band edge was put on a line of 16 across the zone, at right angles to those planes. As a check, the sums were repeated with lines of half as many, and with a Fourier series that is smoother from one line to the next, each time with other random shifts. That changes the given tables of Seebeck coefficients and conductivities by 1% or less, with a coefficient's size taken as at least 86 μV/K and at most 500.", "The highest power factor is sought among the dopings of 10¹⁷ to 10²¹ per cm³ that give the coefficient the carriers' own sign, and leave the Fermi level within 0.5 eV of the gap. At 300, 600 and 900 K it is still rising at one of those limits."]}, "run_times": {"this_property": ["r²SCAN+SOC single point with band energies, 3 runs (6 atoms, 100 k-points): from 6 s (bands at 50 k-points) to 10 s (bands at 148 k-points) on 16 vCPUs (AMD EPYC), summing to 23 s.", "r²SCAN+SOC single point with band energies, 2 runs (6 atoms, 100 k-points): 64 s (bands at 192 k-points) and 81 s (bands at 191 k-points) on 4 vCPUs (Intel Xeon).", "BoltzTraP2, band interpolation and Boltzmann transport, 3 runs (6 atoms, 7 bands): from 19 s (593 irreducible k-points) to 22 s (401 irreducible k-points) on 4 vCPUs (AMD EPYC), summing to 63 s.", "BoltzTraP2, band interpolation and search for valleys (6 atoms, 7 bands, 216 irreducible k-points): 4 s on 4 vCPUs (AMD EPYC).", "Together these used 20 vCPU-minutes."]}}